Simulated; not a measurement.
{"formula": "MgZnS2", "space_group": "Pmn2_1", "property": "lattice thermal conductivity", "of": {"temperature_K": 600}, "method": {"name": "the phonons' Boltzmann equation with three-phonon, four-phonon and isotope scattering, and wave-like tunnelling between branches, on forces from r²SCAN", "program": "The DFT code, phono3py 4.13 and FourPhonon 1.3, with our own scripts for the force constants", "known_error": "In our test of r²SCAN near 300 K on 44 crystals that are bonded in three dimensions, it lay typically 13% above single crystals' measured values and 50% above polycrystals', and one in ten was off by a factor of 2."}, "notes": ["Mg and Zn are ordered here on sites with like surroundings, over which a real sample may mix them at random. The conductivity is the ordered model's. Scattering by disorder is left out, so the disordered alloy's may be several times lower, above all where it mixes unlike masses.", "The conductivity is a mean over directions, for the perfect lattice as it is at 0 K, whether or not that survives to this temperature.", "The force constants were fitted to the forces in 178 randomly displaced supercells, with Born charges found by perturbation theory with r²SCAN.", "The strongest bonds set the cubic forces' share, which says little of a loosely held atom.", "The carriers' medians are weighted by the heat that each mode carries, and that of the free path needn't be the product of the other two. These medians follow whichever modes still carry the heat, so more scattering can raise them.", "Branches are counted from the lowest at each wavevector.", "The phonons' mesh has 1,377 wavevectors, and a listed mode's share of the heat is that of all its equivalent wavevectors together. The modes nearest Γ also stand for the longer waves that the mesh misses, so their shares, and those of the lowest frequencies, depend on the mesh. The four-phonon rates are sampled at random, so the lifetime and share of a mode that is scattered mostly that way can be far off.", "Tunnelling between branches is in the conductivity, and is left out of the shares of the heat and of the medians.", "An element's sites are numbered in the order in which the structure lists them.", "Wavevectors q are in the reciprocal axes of the conventional cell.", "The remaining notes are on the crystal's structure and ground state.", "The gap in r²SCAN is typically 20 to 30% too narrow, by our tests."], "structure": {"cell": {"a": 3.906, "b": 6.812, "c": 6.344}, "sites": [["Mg", "2a", 0, 0.0871, 0], ["Zn", "2a", 0, 0.4197, 0.4992], ["S", "2a", 0, 0.0943, 0.6158], ["S", "2a", 0, 0.427, 0.1282]], "relaxed_in": "r²SCAN", "starting_structure": "a calculated one from the Alexandria database"}, "values": {"conductivity_W_per_m_K": 6.7, "conductivity_by_axis_W_per_m_K": {"a": 7.6, "b": 5.5, "c": 6.8}, "isotopically_pure_conductivity_W_per_m_K": 6.8, "conductivity_in_100_nm_grains_W_per_m_K": 4.1, "conductivity_by_axis_within_one_100_nm_grain_W_per_m_K": {"a": 5.0, "b": 3.2, "c": 4.3}, "frequency_below_which_heat_is_carried_in_100_nm_grains_cm-1": {"50%": 72, "90%": 149}, "percent_of_heat_by_the_lowest_three_branches_in_100_nm_grains": 61, "lattice_thermal_diffusivity_mm2_per_s": 3.5, "isochoric_heat_capacity_MJ_per_m3_K": 1.9, "heat_carriers": {"median_free_path_nm": 54, "median_speed_km_per_s": 2.7, "median_lifetime_ps": 19, "percent_of_heat_capacity_that_carries_half_the_heat": 1.1}, "frequency_below_which_heat_is_carried_cm-1": {"50%": 53, "90%": 136}, "percent_of_heat_by_frequency_cm-1": {"0 to 20": 8, "20 to 40": 25, "40 to 60": 23, "60 to 80": 16, "80 to 100": 7, "100 to 120": 6, "120 to 140": 6, "140 to 160": 4, "over 160": 4}, "percent_of_heat_by_branch": {"1": 28, "2": 27, "3": 20, "4": 3, "5": 2, "6": 3, "7 to 24": 18}, "modes_that_carry_the_most_heat": [{"branch": 3, "at": "q = (1/17, 0, 0)", "equivalent_wavevectors": 2, "frequency_cm-1": 29, "speed_km_per_s": 5.7, "lifetime_ps": 69, "percent_of_heat": 2.0}, {"branch": 3, "at": "q = (0, 1/9, 0)", "equivalent_wavevectors": 2, "frequency_cm-1": 31, "speed_km_per_s": 5.7, "lifetime_ps": 59, "percent_of_heat": 2.0}, {"branch": 3, "at": "q = (1/17, 1/9, 1/9)", "equivalent_wavevectors": 8, "frequency_cm-1": 53, "speed_km_per_s": 5.3, "lifetime_ps": 20, "percent_of_heat": 1.8}, {"branch": 3, "at": "q = (1/17, 1/9, 0)", "equivalent_wavevectors": 4, "frequency_cm-1": 42, "speed_km_per_s": 5.4, "lifetime_ps": 35, "percent_of_heat": 1.8}, {"branch": 3, "at": "q = (0, 0, 1/9)", "equivalent_wavevectors": 2, "frequency_cm-1": 37, "speed_km_per_s": 6.1, "lifetime_ps": 38, "percent_of_heat": 1.6}, {"branch": 3, "at": "q = (0, 1/9, 1/9)", "equivalent_wavevectors": 4, "frequency_cm-1": 46, "speed_km_per_s": 5.5, "lifetime_ps": 28, "percent_of_heat": 1.6}, {"branch": 3, "at": "q = (1/17, 0, 1/9)", "equivalent_wavevectors": 4, "frequency_cm-1": 43, "speed_km_per_s": 5.5, "lifetime_ps": 28, "percent_of_heat": 1.5}, {"branch": 1, "at": "q = (0, 1/9, 0)", "equivalent_wavevectors": 2, "frequency_cm-1": 15, "speed_km_per_s": 2.7, "lifetime_ps": 190, "percent_of_heat": 1.5}], "heat_capacity_weighted_anharmonic_linewidth_percent_of_frequency": 2.8, "cubic_forces_at_classical_thermal_displacements_percent_of_harmonic": 29, "four_phonon_percent_of_heat_carrying_phonons_scattering": 18, "tunnelling_percent_of_conductivity": 3}, "ground_state": {"method": "r²SCAN", "program": "dft", "energy_above_hull_meV_per_atom": 26, "magnetic_order": "none"}, "notes_on_the_results": {"notes": ["The conductivity would be 23% higher without four-phonon scattering, and 2% lower in the relaxation-time approximation.", "Our own correction for the longest sound waves, which phono3py's mesh samples poorly, gives 11% of the conductivity.", "The grains' walls are taken to scatter every phonon. The conductivity in grains includes 0.20 W/(m K) of tunnelling, which was calculated again with the walls' scattering added to the modes' widths. The values by axis within one grain include tunnelling.", "By the fitted force constants, the lowest optical mode at Γ is 76 cm⁻¹, moving the atoms mostly along a, with 65% of its kinetic energy on Zn and 28% on S (18% on S2 and 10% on S1); and the lowest mode of the waves that double the cell, at q = (0, 1/2, 0), is 51 cm⁻¹, moving the atoms mostly along a, with 71% of its kinetic energy on Zn and 29% on S (29% on S2). A mode can be low because its atoms are heavy, so these shares needn't show which atom is held most loosely.", "A separate calculation of its harmonic spectrum, by frozen waves, found no imaginary mode at its own wavevectors."]}, "run_times": {"this_property": ["Drawing of randomly displaced supercells: 1 s on 4 vCPUs (AMD EPYC).", "r²SCAN single point, 100 runs: from 9 s (24 atoms, 15 k-points) to 23 s (40 atoms, 2×2×2 k-mesh) on 4 vCPUs (AMD EPYC), summing to 27 min.", "r²SCAN single point, 82 runs: from 6 s (40 atoms, 9 k-points) to 20 s (40 atoms, 3×3×3 k-mesh) on 16 vCPUs, summing to 14 min.", "r²SCAN DFPT permittivity and Born charges with their ground state (8 atoms, 54 k-points, further k-points of its own for the field's response): 34 s on 4 vCPUs (AMD EPYC).", "phono3py and FourPhonon, phonon Boltzmann transport with three-phonon scattering and randomly sampled four-phonon processes, after a fit of force constants to given forces (8 atoms, 1,377 three-phonon q-points): 8.6 min on 16 vCPUs (AMD EPYC).", "Together these used 7.7 vCPU-hours."]}}